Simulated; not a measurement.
{"formula": "CaRu2Ga3", "space_group": "P6/mmm", "property": "magnetic ground state among collinear orders", "method": {"name": "r²SCAN", "program": "dft", "known_error": "On metals with no moment on V to Ni or in an f shell in our tests, it told rightly whether a magnet has a net moment or is an antiferromagnet in 4 of 7, gave moments to 7 of 18 that have no magnetic order, and made weak magnets' moments several times too large. Its competing phases and elements may have used any of our builds. Put on one zero, their energies agreed within 0.13 meV per atom in nine of ten, but about one magnetic run in fifty ended in another state."}, "notes": ["The moments are spins alone, and a site's is that within a sphere whose radius is about 0.4 of its atom's shortest bond.", "r²SCAN can give a metal moments that are too large, or that the real one lacks, and can choose the wrong order."], "caution": "Some of these results are doubtful; see the notes after them.", "structure": {"cell": {"a": 5.465, "c": 4.026}, "sites": [["Ca", "1a", 0, 0, 0], ["Ru", "2c", "1/3", "2/3", 0], ["Ga", "3g", 0.5, 0, 0.5]], "relaxed_in": "r²SCAN", "starting_structure": "a calculated one from the Alexandria database"}, "values": {"magnetic_order": "antiferromagnetic", "kind_of_order_is_decided_in_this_method": true, "net_moment_μB_per_formula_unit": 0.0, "site_moments_μB": {"Ru": [0.63, -0.63]}, "list_of_orders": [{"order": "the ground state's order (spins opposed in none of the Ru–Ru pairs at 3.17 Å and all at 4.00 Å)", "energy_meV_per_magnetic_atom": -18.8}, {"order": "parallel spins (0.4 μB on Ru)", "energy_meV_per_magnetic_atom": 0}, {"order": "spins opposed in 2/3 of the Ru–Ru pairs at 3.17 Å and all at 4.00 Å (0.2 μB on Ru)", "energy_meV_per_magnetic_atom": 6.6}, {"order": "no moments", "energy_meV_per_magnetic_atom": 10.1}]}, "ground_state": {"method": "r²SCAN", "program": "dft", "energy_above_hull_meV_per_atom": 50}, "notes_on_the_results": {"notes": ["By their coarse meshes of k-points, the list's energies can be several meV off.", "Another structure of this formula, one from OQMD in space group Cmcm, lies 29 meV per atom below the crystal.", "Spins are parallel out to 3.16 Å, and opposed in all of the Ru–Ru pairs at 4.03 Å and in all at 5.11 Å. The spins form alternating (001) layers, 4.0 Å apart.", "This is the lowest state found from nine collinear starts. The list's distances and energies, per Ru, are from rougher runs with fewer k-points, on the structure relaxed from parallel spins. With the two compared states relaxed and with the full k-points, this state lies 23 meV per Ru below parallel spins.", "The ground state leaves out spin–orbit coupling, which is strong on Ru, and can change or remove the moments, and with them the order and any gap."]}}